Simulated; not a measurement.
{"formula": "MgAlIO6", "space_group": "P-31c", "property": "refractive index and optical absorption", "method": {"name": "r²SCAN by independent particles, moved to HSE06's gap, without excitons, local fields, phonons or spin–orbit coupling", "program": "dft", "known_error": "In our tests on 54 crystals with direct gaps over 1.2 eV, it missed the refractive index measured below the gap by 3% on average, while Abbe numbers were about a quarter too high, and absorption near the edge was often only half the measured."}, "notes": ["If p, d or f levels of I form a band edge, spin–orbit coupling mixes them, which can brighten a weak or forbidden transition, though not one that parity forbids, and can shrink the spread between polarisations.", "The remaining notes are on the crystal's structure and ground state.", "The gap in r²SCAN is typically 20 to 30% too narrow, by our tests."], "values": {"refractive_index_at_long_wavelengths": 1.81, "electronic_permittivity": 3.27, "refractive_index_at_589_nm": 1.83, "refractive_index_at_589_nm_by_polarisation": {"across c": 1.86, "along c": 1.78}, "birefringence_at_long_wavelengths": 0.071, "birefringence_at_589_nm": 0.075, "abbe_number": 49, "onset_of_direct_absorption_at_1_per_μm_eV": 4.97, "onset_above_band_gap_eV": 0.25, "onset_of_direct_absorption_at_10_per_μm_eV": 5.46, "direct_absorption_at_589_nm_per_μm": 0, "efficiency_of_an_ideal_solar_cell_0.5_μm_thick_by_direct_absorption_percent": 0.0}, "structure": {"cell": {"a": 4.92, "c": 9.071}, "sites": [["Mg", "2b", 0, 0, 0], ["Al", "2c", "1/3", "2/3", 0.25], ["I", "2d", "2/3", "1/3", 0.25], ["O", "12i", 0.0036, 0.3598, 0.6364]], "relaxed_in": "r²SCAN", "starting_structure": "a calculated one from the Alexandria database"}, "ground_state": {"method": "r²SCAN", "program": "dft", "energy_above_hull_meV_per_atom": 0, "magnetic_order": "none"}, "notes_on_the_results": {"notes": ["Every transition is moved up by 1.24 eV, which makes the least direct gap 4.83 eV, as in HSE06. The band gap in HSE06 is 4.72 eV, and without phonons nothing is absorbed between the two.", "The transition across r²SCAN's least direct gap, at Γ, is weak: its Kane energy 2|p|²/m is 0.05 eV, as a mean over polarisations (0.07 across c and 0.00 along c). That is summed over the 2 transitions within about 0.03 eV of the lowest. The first transition at that point whose mean Kane energy is 1 eV or more lies 0.12 eV higher.", "Some polarisation reaches 1 per μm at 4.94 eV, and at 5.31 eV all of them do, a spread of 0.37 eV. By axis, it is first reached at 5.31 eV across c and 4.94 eV along c.", "Up to 12 eV, the mean ε₂, smoothed by 0.1 eV, has peaks of 1.7 at 6.8 eV, 1.9 at 9.5 eV and 8.4 at 11.6 eV.", "The onsets share the error of HSE06's gap. In our tests on crystals other than halides to which it gave 4 to 6 eV, HSE06 missed 14 measured band gaps by 0.4 eV on average, nearly always too narrow, and 28 edges of absorption by as much, either way."]}, "run_times": {"this_property": ["HSE06 single point with band energies (18 atoms, 32 k-points, bands at 4 k-points): 60 s on 16 vCPUs (Intel Xeon).", "r²SCAN single point with independent-particle optics (18 atoms, 108 k-points, 112 bands, k·p interpolation between the k-points): 51 s on 4 vCPUs (Intel Xeon).", "r²SCAN single point with independent-particle optics (18 atoms, 108 k-points, 1 k-point for the optics, 29 empty bands): 18 s on 4 vCPUs (Intel Xeon).", "Together these used 21 vCPU-minutes."]}}